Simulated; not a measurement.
{"formula": "MoFe2B4", "space_group": "Immm", "property": "magnetic ground state among collinear orders", "method": {"name": "r²SCAN", "program": "dft", "known_error": "On metals of V to Ni other than oxides and halides in our tests, it told rightly whether a magnet has a net moment or is an antiferromagnet in 82 of 96, made strong magnets' net moments 14% too large on average, and gave moments to 13 of 22 that have no magnetic order."}, "notes": ["The moments are spins alone, and a site's is that within a sphere whose radius is about 0.4 of its atom's shortest bond.", "r²SCAN puts the magnetic metals Cr, Fe and Co too low in energy beside many of their compounds, so one that has been made can seem unstable, most of all where that element is among its competing phases.", "r²SCAN can give a metal moments that are too large, or that the real one lacks, and can choose the wrong order."], "caution": "Some of these results are doubtful; see the notes after them.", "structure": {"cell": {"a": 2.968, "b": 3.103, "c": 12.721}, "sites": [["Mo", "2a", 0, 0, 0], ["Fe", "4j", 0.5, 0, 0.1842], ["B", "4i", 0, 0, 0.4273], ["B", "4j", 0.5, 0, 0.3504]], "relaxed_in": "r²SCAN", "starting_structure": "a calculated one from the Materials Project"}, "values": {"magnetic_order": "antiferromagnetic", "kind_of_order_is_decided_in_this_method": true, "net_moment_μB_per_formula_unit": 0.0, "site_moments_μB": {"Fe": [1.92, -1.92]}, "list_of_orders": [{"order": "the ground state's order (spins opposed in half of the Fe–Fe pairs at 2.72 Å, none at 2.97 Å, all at 3.10 Å and all at 4.69 Å)", "energy_meV_per_magnetic_atom": -112}, {"order": "spins opposed in all of the Fe–Fe pairs at 2.72 Å, none at 2.97 Å, none at 3.10 Å and all at 4.69 Å", "energy_meV_per_magnetic_atom": -69}, {"order": "spins opposed in none of the Fe–Fe pairs at 2.72 Å, none at 2.97 Å, none at 3.10 Å and all at 4.69 Å", "energy_meV_per_magnetic_atom": -37}, {"order": "spins opposed in half of the Fe–Fe pairs at 2.72 Å, all at 2.97 Å, none at 3.10 Å and none at 4.69 Å", "energy_meV_per_magnetic_atom": -23}, {"order": "parallel spins (1.5 μB on Fe)", "energy_meV_per_magnetic_atom": 0}]}, "ground_state": {"method": "r²SCAN", "program": "dft", "energy_above_hull_meV_per_atom": 30}, "notes_on_the_results": {"notes": ["By their coarse meshes of k-points, the list's energies can be several meV off.", "Spins are opposed in half of the Fe–Fe pairs at 2.72 Å and in none at 2.97 Å. The spins form (011) layers 1.1 to 1.9 Å apart, two up and two down.", "This is the lowest state found from 23 collinear starts. The list's distances and energies, per Fe, are from rougher runs with fewer k-points, on one structure close to the final one. With the two compared states relaxed and with the full k-points, this state lies 86 meV per Fe below parallel spins. The list leaves out further states, from +50 up.", "In its magnetic order, a distortion strains the crystal by up to 0.2%, which is averaged out in the structure that is given."]}}